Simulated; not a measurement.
{"formula": "Na2Mn(SO4)2·4H2O", "space_group": "P2_1/c", "property": "band gap", "method": {"name": "HSE06, without phonons or spin–orbit coupling", "program": "dft", "known_error": "We have no test on such salts of divalent manganese, and in our tests on ten ionic halides without moments, to which it gave 4 to 6 eV, HSE06 was 1.1 to 2.6 eV narrower than the measured band gap."}, "notes": ["Excitations within a partly filled d shell can absorb light far below this gap.", "The remaining notes are on the crystal's structure and ground state.", "r²SCAN+U can choose the wrong magnetic order, or give one to a crystal that really has none."], "caution": "The crystal's structure or ground state is in some doubt; see the notes after the results.", "structure": {"cell": {"a": 5.479, "b": 8.338, "c": 11.187, "beta": 99.38}, "sites": [["Na", "4e", 0.1213, 0.0752, 0.3652], ["Mn", "2a", 0, 0, 0], ["H", "4e", 0.2439, 0.7173, 0.0142], ["H", "4e", 0.2212, 0.6426, 0.3363], ["H", "4e", 0.2375, 0.0448, 0.8112], ["H", "4e", 0.3366, 0.7066, 0.6386], ["S", "4e", 0.3806, 0.2089, 0.6364], ["O", "4e", 0.1261, 0.5421, 0.3281], ["O", "4e", 0.1862, 0.7216, 0.5789], ["O", "4e", 0.2148, 0.0833, 0.5785], ["O", "4e", 0.3259, 0.1353, 0.0743], ["O", "4e", 0.3556, 0.2242, 0.767], ["O", "4e", 0.3559, 0.6682, 0.8691]], "relaxed_in": "r²SCAN+U (U = 1.7 eV on Mn)", "starting_structure": "a measured one from the Crystallography Open Database"}, "values": {"band_gap_eV": 5.61, "gap_type": "direct", "valence_top_at": "Γ", "conduction_bottom_at": "Γ", "least_direct_gap_eV": 5.61, "sizes_of_the_largest_moments_within_atomic_spheres_μB": {"Mn": 4.3}}, "ground_state": {"method": "r²SCAN+U", "program": "dft", "energy_above_hull_meV_per_atom": 0, "band_gap_eV": 4.46, "magnetic_order": "ferromagnetic", "kind_of_order_is_decided_in_this_method": false}, "notes_on_the_results": {"notes": ["Both edges belong to the majority spin.", "The remaining notes are on the crystal's structure and ground state.", "The magnetic order is undecided, since the lowest states are too close to rank with confidence.", "The gap depends on the order: in r²SCAN+U and on the same k-points, another state, with opposed spins and no net moment, has a gap that is 0.11 eV wider."]}, "run_times": {"this_property": ["HSE06 single point with band energies (50 atoms, 18 k-points, bands at 6 k-points, spin-polarised): 2.0 min on 16 vCPUs (AMD EPYC)."]}}